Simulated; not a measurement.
{"fragment": "CHCH2CHC", "formula": "C4H4", "face": "Ir(211)", "about": "Part of a network of reactions for the thermal atomic layer deposition of Ir on itself. The slab was cut from the crystal at rev-vdW-DF2's lattice (a = 3.859 Å), and is 8.5 Å thick, with its lowest 50% of atoms held. It has (111) terraces three atoms wide, between (100) steps. In rev-vdW-DF2's tests of this slab with Cl, CO and an adatom, a finer k-mesh than the energies' moved an energy of adsorption by up to 0.008 eV (0.4%), a wider cell (where the site was the same) by 0.009 eV (0.5%), and more held layers by 0.02 eV (1.2%), where the percentages are of those energies' mean size.", "method": "Plane-wave PAW DFT. rev-vdW-DF2 made the structures and vibrations, from starts that learned potentials proposed, and r²SCAN+rVV10, optB88-vdW and RPBE are single points on those structures. optB88-vdW is close kin to rev-vdW-DF2, so their agreement shows little, and RPBE has no dispersion, so it binds large fragments too weakly. A star marks what is adsorbed. Each fragment is alone in its cell on a clean face, where a film that grows is crowded and rough. Energies are electronic, with no zero-point energy unless they say so. The slab is Ir72, with its lowest 36 atoms held, in a cell of 1.09 nm² by 25 Å, with a dipole correction. Its k-mesh is 2×2 shifted for structures and 3×3 shifted for energies, which are extrapolated from a Gaussian smearing of 0.2 eV. Each energy had a search for lower electronic states. rev-vdW-DF2's also tested for a magnet, and the other methods have spin only where it found one. Free molecules and solids were relaxed in rev-vdW-DF2 too, in cells and meshes of their own, and each method has one cutoff for them and the slab. Atoms count as bonded within 1.22 times the sum of their covalent radii plus 0.1 Å, and hollows of different stacking aren't told apart. Wavenumbers are with the slab held still, so by the reduced mass the stretch of a bond to one of its atoms is too low, by up to about half where that atom is much the lighter.", "search": "The learned potential PET-MAD relaxed 112 starts, which were made by docking it at random sites. It then tried 64 changes to the lowest. Another learned potential relaxed 144 more starts. DFT relaxed 5 of the proposed structures.", "known_errors": ["Against 9 binding energies of H, O and small molecules on Ru, Rh and Ir, derived from measurements, the mean absolute error was 0.33 eV (29% of the mean size) in rev-vdW-DF2, 0.49 (43%) in r²SCAN+rVV10, 0.33 (29%) in optB88-vdW and 0.29 (25%) in RPBE. In rev-vdW-DF2, all of them were too strong. RPBE's error is mostly that of NH₃ and two alkanes, which it binds too weakly or not at all. In rev-vdW-DF2, 7 differences between them of over 0.2 eV (0.61 on average) were 25% off, and 100% had the right sign. So rev-vdW-DF2 missed our pass mark (0.2 eV and 25%, with differences under 50% off and 85% right in sign). Trends between faces are barely tested. No measured case had a halogen, a precursor or a large ligand, or was on Mo or a compound.", "A random 75 early fragments were searched again, about three times as hard and from another seed. In rev-vdW-DF2 that found a state over 0.1 eV lower (3% of a mean formation energy) in 6 of them, by at most 0.8 eV. The larger ones among them had had about 50 to 65 starts on PET-MAD, where later ones have 112."], "first_starts_that_became_something_else_on_PET-MAD": {"CH2CHCHC*": 9, "CCH2CHC* + H*": 5, "CHCHCHC* + H*": 1}, "formation_energy_eV": {"reaction": "4 CH4(g) → CHCH2CHC* + 6 H2(g)", "rev-vdW-DF2": 3.1, "r²SCAN+rVV10": 3.42, "optB88-vdW": 3.21, "RPBE": 4.58, "range": "1.48 eV, 41% of their mean size (0.32 eV without RPBE)", "signs": "agree"}, "in_rev-vdW-DF2": {"bonded": "C to 3 Ir; C to 1 Ir; C to 2 Ir", "bonds_to_the_slab_Å": {"C1–Ir(s)": [2.04, 2.04, 2.05], "C2–Ir(s)": [2.34], "C7–Ir(s)": [2.03, 2.11]}, "own_bonds_Å": {"C1–C2": 1.46, "C2–H3": 1.1, "C2–C4": 1.53, "C4–H5": 1.1, "C4–H6": 1.1, "C4–C7": 1.52, "C7–H8": 1.1}, "bader_charge_e": -0.48, "bader_charges_e": {"C1": -0.38, "C2": -0.07, "H3": 0.07, "C4": 0.06, "H5": 0.02, "H6": 0.04, "C7": -0.28, "H8": 0.05}, "work_function_eV": {"clean": 5.53, "with_it": 5.03}, "d_band_centre_of_the_bonded_atoms_when_clean_eV": -2.12, "largest_move_of_a_slab_atom_Å": 0.21, "wavenumbers_cm-1": "167 212 288 327 362 451 514 551 579 705 782 839 964 985 1072 1115 1176 1224 1247 1398 2926 2956 2977 2998", "poses_and_their_eV_above_it_on_the_structures_mesh": [["C to 3 Ir; C to 1 Ir; C to 2 Ir", 0.0], ["C to 3 Ir; C to 1 Ir (×2)", 0.31], ["C to 2 Ir (×2)", 0.41]], "structure_Å": "C1 0.00 0.00 0.29; C2 -0.72 -0.83 1.25; H3 -1.53 -0.30 1.77; C4 0.01 -1.91 2.06; H5 -0.12 -1.73 3.14; H6 1.08 -1.92 1.83; C7 -0.70 -3.19 1.62; H8 -1.18 -3.79 2.40; Ir(s) -0.67 -0.80 -1.47; Ir(s) 1.84 0.06 -0.59; Ir(s) -0.32 1.82 -0.59; Ir(s) -2.01 -2.44 0.14; Ir(s) 0.01 -4.29 0.07"}, "run_times": ["a search for a fragment's poses with the learned potential PET-MAD (80 atoms): 642 s on 16 vCPUs (Intel Xeon).", "relaxations with a learned potential, and not DFT (80 atoms): 27 s on one shared H100.", "rev-vdW-DF2 relaxation of a slab, 6 runs (72 to 80 atoms): 37 to 153 s each on 16 vCPUs (AMD EPYC).", "rev-vdW-DF2 single point on a slab, with a search for lower electronic states, 3 runs (72 to 80 atoms): 23 to 522 s each on 16 vCPUs (AMD EPYC, Intel Xeon).", "r²SCAN+rVV10 single point on a slab, with a search for lower electronic states, 2 runs (72 to 80 atoms): 120 to 149 s each on 16 vCPUs (AMD EPYC).", "optB88-vdW single point on a slab, with a search for lower electronic states, 2 runs (72 to 80 atoms): 48 to 72 s each on 16 vCPUs (AMD EPYC).", "RPBE single point on a slab, with a search for lower electronic states, 2 runs (72 to 80 atoms): 37 to 45 s each on 16 vCPUs (AMD EPYC).", "rev-vdW-DF2 force constants of an adsorbate by finite differences in the DFT code, 2 runs (80 atoms): 909 to 949 s each on 16 vCPUs (Intel Xeon)."]}